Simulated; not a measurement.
{"formula": "Ca2PtAu3Al4", "space_group": "P-4m2", "property": "relaxed structure and formation energy", "method": {"name": "r²SCAN", "program": "our DFT code", "known_error": "On alloys and other crystals with few anions or none in our tests, it missed measured formation enthalpies by 0.05 eV per atom and volumes by 1.5% on average. Its competing phases and elements may have used any of our builds. Put on one zero, their energies agreed within 0.13 meV per atom in nine of ten, but about one magnetic run in fifty ended in another state."}, "notes": ["A learned potential took the relaxation's first steps, and DFT finished it. No distortion of lower symmetry was looked for, except any that an order of spins or orbitals brings, so the crystal may be unstable against one.", "The values with spin–orbit coupling rest on a further run, with no atom moved. All the others leave it out. In our tests on six compounds, our DFT code and VASP differed by 0.01 eV per atom on average in the coupling's effect on the formation energy.", "The hull is built from a list of measured and predicted phases of these elements, in the same method. Most of those were relaxed by a learned potential and then loosely by DFT, which in a few left the potential's cell as it was.", "In our tests the cohesive energies of 22 transition metals missed by 0.4 eV per atom on average, and a compound carries its elements' errors in proportion.", "The states at the Fermi level are averaged over about 0.1 eV.", "A label such as Au1 counts that element's sites, in the structure's order.", "The formation energy is relative to fcc Ca, fcc Pt, fcc Au and fcc Al.", "Our list of phases has no other structure of this formula, so none was compared."], "structure": {"cell": {"a": 4.34, "c": 10.49}, "sites": [["Ca", "2g", 0, 0.5, 0.2449], ["Pt", "1a", 0, 0, 0], ["Au", "1b", 0.5, 0.5, 0], ["Au", "2g", 0, 0.5, 0.6367], ["Al", "1c", 0.5, 0.5, 0.5], ["Al", "1d", 0, 0, 0.5], ["Al", "2g", 0, 0.5, 0.8775]], "relaxed_in": "r²SCAN", "before_relaxation": {"source": "a calculated one from the Alexandria database", "space_group": "P-4m2", "cell": {"a": 4.338, "c": 10.713}, "sites": [["Ca", "2g", 0, 0.5, 0.2464], ["Pt", "1a", 0, 0, 0], ["Au", "1b", 0.5, 0.5, 0], ["Au", "2g", 0, 0.5, 0.6385], ["Al", "1c", 0.5, 0.5, 0.5], ["Al", "1d", 0, 0, 0.5], ["Al", "2g", 0, 0.5, 0.8756]]}}, "values": {"formation_energy_eV_per_atom": -0.777, "energy_above_hull_meV_per_atom": 47, "cohesive_energy_eV_per_atom": 4.23, "band_gap_eV": 0.0, "states_at_fermi_level_per_eV_per_atom": 0.44, "unenhanced_sommerfeld_coefficient_mJ_per_K2_per_mol_of_atoms": 1.03, "density_g_per_cm3": 8.19, "volume_Å3_per_atom": 19.76, "magnetic_order": "none", "formation_energy_with_spin_orbit_eV_per_atom": -0.794, "band_gap_with_spin_orbit_eV": 0.0, "states_at_fermi_level_with_spin_orbit_per_eV_per_atom": 0.45, "dimensions_of_bonding": 3, "is_polar": false, "nearest_neighbours_Å": {"Au–Al": 2.52, "Pt–Al": 2.52, "Ca–Au": 3.31}, "neighbours": {"Ca": "6 Au (4 at 3.31 and 2 at 3.36 Å), 8 Al (4 at 3.33 and 4 at 3.45 Å) and 2 Pt at 3.36 Å", "Pt": "4 Al at 2.52 Å, 4 Au at 3.07 Å and 4 Ca at 3.36 Å [distorted cuboctahedron]", "Au1": "4 Al at 2.52 Å, 4 Pt at 3.07 Å and 4 Ca at 3.36 Å [distorted cuboctahedron]", "Au2": "5 Al (1 at 2.53 and 4 at 2.60 Å) and 4 Ca at 3.31 Å", "Al1 and Al2": "4 Au at 2.60 Å, 4 Al at 3.07 Å and 4 Ca at 3.45 Å [distorted cuboctahedron]", "Al3": "2 Pt at 2.52 Å, 3 Au (2 at 2.52 and 1 at 2.53 Å) and 4 Ca at 3.33 Å"}, "lowest_mixture_of_other_formulas": [{"formula": "Ca3Au4Al4", "space_group": "Immm", "share_of_atoms": 0.55, "formation_energy_eV_per_atom": -0.736, "structure_is_from": "Alexandria"}, {"formula": "Pt2Al3", "space_group": "P-3m1", "share_of_atoms": 0.25, "formation_energy_eV_per_atom": -1.083, "structure_is_from": "the Materials Project"}, {"formula": "CaAu2Al", "space_group": "Pnma", "share_of_atoms": 0.2, "formation_energy_eV_per_atom": -0.745, "structure_is_from": "our own calculations"}], "energy_above_that_mixture_meV_per_atom": 47}, "notes_on_the_results": {"notes": ["No lower state came from starting with parallel spins."]}, "run_times": {"relaxation_and_ground_state": ["The learned potential PET-MAD, first guess at the structure, which DFT may not use (10 atoms): 9 s on 4 vCPUs (AMD EPYC).", "Our DFT code, r²SCAN single point, 5 runs (10 atoms): from 15 s (192 k-points, light settings) to 28 s (192 k-points, spin-polarised, light settings) on 4 vCPUs (AMD EPYC), summing to 1.9 min.", "Our DFT code, r²SCAN relaxation, 2 runs (10 atoms): 12 s (196 k-points, 5 steps) and 18 s (432 k-points, 6 steps) on 16 vCPUs (AMD EPYC).", "Our DFT code, r²SCAN single point with band energies (10 atoms, 256 k-points, bands at 115 k-points): 17 s on 16 vCPUs (AMD EPYC).", "Our DFT code, r²SCAN single point with density of states (10 atoms, 147 k-points, 1,176-point k-mesh for the density of states): 11 s on 16 vCPUs (AMD EPYC).", "Our DFT code, r²SCAN+SOC single point with density of states (10 atoms, 147 k-points, 1,176-point k-mesh for the density of states): 37 s on 16 vCPUs (AMD EPYC).", "Together these used 33 vCPU-minutes."]}}